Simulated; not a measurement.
{"formula": "CsLiTlCl3", "space_group": "P2_1/m", "property": "effective masses", "method": {"name": "r²SCAN+rVV10 without spin–orbit coupling or phonons, as the bare bands' conductivity masses, averaged over each edge's carriers at 300 K", "program": "The DFT code and BoltzTraP2 26.3.1"}, "notes": ["A carrier's mass is the harmonic mean over directions.", "The distance to the next band is the least at one k-point, among the states within 0.1 eV of the edge.", "Spin–orbit coupling on its heavy atoms can change the masses markedly.", "Coordinates of k are in the reciprocal axes of the conventional cell.", "The remaining notes are on the crystal's structure and ground state.", "Without spin–orbit coupling, the gap in r²SCAN+rVV10 of a halide of Tl or Pb is typically about 10% too narrow.", "With spin–orbit coupling a gap in r²SCAN+rVV10 is usually too narrow, so it needn't be nearer the real one than the gap without."], "caution": "Some of these results are doubtful; see the notes after them.", "structure": {"cell": {"a": 9.599, "b": 4.249, "c": 10.018, "beta": 98.19}, "sites": [["Cs", "2e", 0.1976, 0.25, 0.1578], ["Li", "2e", 0.596, 0.25, 0.0898], ["Tl", "2e", 0.178, 0.25, 0.6326], ["Cl", "2e", 0.5035, 0.25, 0.8548], ["Cl", "2e", 0.8377, 0.25, 0.1219], ["Cl", "2e", 0.868, 0.25, 0.5963]], "relaxed_in": "r²SCAN+rVV10", "starting_structure": "a calculated one from the Alexandria database"}, "values": {"electron_mass_mₑ": 1.0, "electron_masses_by_direction_mₑ": {"at 3° from a": 0.57, "along b": 1.1, "at 3° from the normal to the ab plane": 3.6}, "electron_density_of_states_mass_mₑ": 1.1, "effective_density_of_conduction_states_at_300_K_per_cm3": 3.1e+19, "conduction_bottom_at": "zone-boundary point k = (0.5, 0, −0.5)", "distance_to_the_next_conduction_band_eV": 0.76, "hole_mass_mₑ": 6.8, "hole_masses_by_direction_mₑ": {"along b": 4.7, "at 15° from [101]": 5.3, "at 17° from [10−1]": 27}, "hole_density_of_states_mass_mₑ": 8.5, "effective_density_of_valence_states_at_300_K_per_cm3": 6.2e+20, "valence_top_at": "near k = (0, 0.16, 0)", "distance_to_the_next_valence_band_eV": 0.21}, "ground_state": {"method": "r²SCAN+rVV10", "program": "dft", "energy_above_hull_meV_per_atom": 53, "magnetic_order": "none"}, "notes_on_the_results": {"on_the_method": {"known_error": "We have no test on bands as narrow as its holes', whose masses depend strongly on the functional, and whose real carriers often hop as small polarons."}}, "run_times": {"this_property": ["r²SCAN+rVV10 single point with band energies, 5 runs (12 atoms, 24 k-points): from 11 s (bands at 48 k-points) to 29 s (bands at 320 k-points) on 16 vCPUs (Intel Xeon), summing to 92 s.", "r²SCAN+rVV10 single point with band energies (12 atoms, 24 k-points, bands at 1 k-point): 8 s on 4 vCPUs (Intel Xeon).", "BoltzTraP2, band interpolation and Boltzmann transport (12 atoms, 4 bands, 540 irreducible k-points): 7 s on 4 vCPUs (AMD EPYC).", "Together these used 26 vCPU-minutes."]}}